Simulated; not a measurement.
{"formula": "C9H7CrO3", "space_group": "P-1", "property": "relaxed structure and formation energy", "method": {"name": "r²SCAN+rVV10", "program": "dft", "known_error": "On molecular and organic crystals with hydrogen in our tests, none with a Hubbard U, it put 14 formation energies 0.1 eV per atom below their measured enthalpies, and made volumes 5% too small, on average. Its competing phases and elements may have used any of our builds. Put on one zero, their energies agreed within 0.13 meV per atom in nine of ten, but about one magnetic run in fifty ended in another state."}, "notes": ["The hull is built from a list of measured and predicted phases of these elements, in the same method. Most of those were relaxed by a learned potential and then loosely by DFT, which in a few left the potential's cell as it was.", "In our tests the cohesive energies of 22 transition metals missed by 0.4 eV per atom on average, and a compound carries its elements' errors in proportion.", "The formation energy leaves out zero-point energy, which matters with so much hydrogen.", "The cohesive energy is relative to free atoms, and not to free molecules.", "An organic compound can lie far above the hull and still keep, since its bonds change only over high barriers.", "The groups are judged by their atoms' distances, and leave out bonds to metals.", "A label such as H1 counts that element's sites, in the structure's order.", "Our list of phases has no other structure of this formula, so none was compared.", "In a crystal of molecules, the gap in r²SCAN+rVV10 was typically 35 to 45% narrower than by G₀W₀ in our tests."], "values": {"formation_energy_eV_per_atom": -0.281, "energy_above_hull_meV_per_atom": 343, "cohesive_energy_eV_per_atom": 5.18, "band_gap_eV": 2.18, "gap_is_direct": false, "least_direct_gap_eV": 2.2, "density_g_per_cm3": 1.74, "volume_Å3_per_atom": 10.27, "magnetic_order": "none", "covalent_groups_of_non_metals_per_formula_unit": {"C6H7": 1, "CO": 3}, "dimensions_of_bonding": 0, "is_polar": false, "nearest_neighbours_Å": {"H–C": 1.08, "C–O": 1.16, "C–C": 1.42, "Cr–C": 1.81}, "neighbours": {"Cr": "8 C (3 at 1.81 to 1.84 and 5 at 2.18 to 2.22 Å)", "H1, H2, H3, H4, H5, H6 and H7": "1 C at 1.08 to 1.09 Å", "C1, C3, C4 and C6": "1 H at 1.08 Å, 2 C at 1.42 to 1.43 Å (C–C–C 107 to 109°) and 1 Cr at 2.18 to 2.22 Å", "C2, C7 and C8": "1 O at 1.16 Å and 1 Cr at 1.81 to 1.84 Å (O–C–Cr 172 to 179°)", "C5": "3 C (1 at 1.42, 1 at 1.43 and 1 at 1.49 Å) and 1 Cr at 2.20 Å", "C9": "3 H at 1.09 Å and 1 C at 1.49 Å", "O1, O2 and O3": "1 C at 1.16 Å"}, "shortest_distances_of_other_pairs_Å": {"Cr–Cr": 3.19}, "lowest_mixture_of_other_formulas": [{"formula": "C", "share_of_atoms": 0.4}, {"formula": "Cr(OH)3", "space_group": "R-3", "share_of_atoms": 0.35, "formation_energy_eV_per_atom": -1.597, "structure_is_by_analogy": true}, {"formula": "CH4", "space_group": "I-43m", "share_of_atoms": 0.25, "formation_energy_eV_per_atom": -0.258, "structure_is_from": "the Materials Project"}], "energy_above_that_mixture_meV_per_atom": 343}, "measured": ["Measured at 300 K: a = 7.537 Å, b = 7.735 Å, c = 8.591 Å, α = 79.03°, β = 81.47° and γ = 64.45° (Chen et al., Acta Crystallographica C, 1994; COD 2010320). The relaxed volume is 7.1% smaller. In the measured cell, the relaxed fractional coordinates put every atom but H within 0.17 Å of its measured place, and every H within 0.33 Å. A measured place of H is often rough, above all where it was found with X-rays, which hardly see H and put it too near the atom that it is bonded to.", "Measured: volume 11.06 Å³/atom (300 K, diffraction)."], "structure": {"cell": {"a": 7.431, "b": 7.645, "c": 8.235, "alpha": 79.33, "beta": 81.12, "gamma": 63.76}, "sites": [["Cr", "2i", 0.0727, 0.3761, 0.1745], ["H", "2i", 0.021, 0.7631, 0.4845], ["H", "2i", 0.1984, 0.7338, 0.9702], ["H", "2i", 0.1905, 0.0055, 0.0453], ["H", "2i", 0.328, 0.5863, 0.6817], ["H", "2i", 0.3674, 0.7879, 0.3864], ["H", "2i", 0.3591, 0.9745, 0.4891], ["H", "2i", 0.4764, 0.9452, 0.285], ["C", "2i", 0.0177, 0.7881, 0.6098], ["C", "2i", 0.0711, 0.364, 0.797], ["C", "2i", 0.0945, 0.0881, 0.1427], ["C", "2i", 0.1103, 0.7743, 0.8657], ["C", "2i", 0.1528, 0.0757, 0.3024], ["C", "2i", 0.1793, 0.6956, 0.7134], ["C", "2i", 0.2264, 0.4035, 0.3095], ["C", "2i", 0.2981, 0.3443, 0.0325], ["C", "2i", 0.3499, 0.9397, 0.3691], ["O", "2i", 0.1546, 0.2059, 0.7611], ["O", "2i", 0.3233, 0.424, 0.3956], ["O", "2i", 0.4522, 0.3121, 0.9571]], "relaxed_in": "r²SCAN+rVV10", "before_relaxation": {"source": "a measured one from the Crystallography Open Database", "space_group": "P-1", "cell": {"a": 7.537, "b": 7.735, "c": 8.591, "alpha": 79.03, "beta": 81.47, "gamma": 64.45}, "sites": [["Cr", "2i", 0.0744, 0.3793, 0.1719], ["H", "2i", 0.01, 0.764, 0.519], ["H", "2i", 0.176, 0.744, 0.938], ["H", "2i", 0.177, 0.023, 0.075], ["H", "2i", 0.287, 0.602, 0.691], ["H", "2i", 0.357, 0.811, 0.382], ["H", "2i", 0.366, 0.992, 0.452], ["H", "2i", 0.448, 0.962, 0.293], ["C", "2i", 0.0107, 0.7827, 0.6173], ["C", "2i", 0.0706, 0.3616, 0.8041], ["C", "2i", 0.0929, 0.094, 0.1498], ["C", "2i", 0.1042, 0.7748, 0.8583], ["C", "2i", 0.154, 0.0846, 0.3], ["C", "2i", 0.1688, 0.6961, 0.7148], ["C", "2i", 0.2299, 0.412, 0.2985], ["C", "2i", 0.2971, 0.3473, 0.0324], ["C", "2i", 0.3466, 0.9506, 0.3638], ["O", "2i", 0.1549, 0.2077, 0.7719], ["O", "2i", 0.3268, 0.4344, 0.3775], ["O", "2i", 0.4463, 0.3148, 0.9611]]}}, "notes_on_the_results": {"notes": ["DFT reaches this structure both by itself and after a learned potential has taken the relaxation's first steps. No distortion of lower symmetry was looked for, except any that an order of spins or orbitals brings, so the crystal may be unstable against one.", "Its volume ends 7% smaller than in the measured structure from which it began. The calculation leaves out thermal and zero-point expansion.", "The strongest bonds, judged by their lengths, form separate CrH₇C₉O₃ groups, and the shortest contact between those is H–H at 2.25 Å. Between atoms other than H it is C–C at 2.70 Å.", "The formation energy is relative to antiferromagnetic bcc Cr, H₂ molecules, graphite and O₂ molecules.", "No moments survive from a start with parallel spins.", "The band gap is indirect, from Γ to the zone-boundary point k = (0.5, 0, 0.5). The least direct gap lies at the zone-boundary point k = (0.5, 0, 0.5). Here k is in the reciprocal axes of the conventional cell."]}, "run_times": {"relaxation_and_ground_state": ["The learned potential PET-OMat, first guess at the structure, which DFT may not use (40 atoms): 27 s on 4 vCPUs (AMD EPYC).", "r²SCAN+rVV10 single point, 2 runs (40 atoms, 3×3×3 k-mesh, spin-polarised): 11 to 13 s each on 16 vCPUs (AMD EPYC).", "r²SCAN+rVV10 relaxation, 5 runs (40 atoms): from 10 s (3×3×3 k-mesh, 2 steps) to 32 s (3×3×3 k-mesh, 15 steps) on 16 vCPUs (AMD EPYC), summing to 94 s.", "r²SCAN+rVV10 single point with band energies, 3 runs (40 atoms, 3×3×3 k-mesh): from 10 s (bands at 15 k-points) to 18 s (bands at 114 k-points) on 16 vCPUs (AMD EPYC), summing to 40 s.", "Together these used 44 vCPU-minutes."]}}